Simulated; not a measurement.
{"formula": "FePd14Au", "space_group": "Amm2", "property": "magnetic ground state among collinear orders", "method": {"name": "r²SCAN", "program": "dft", "known_error": "On metals of V to Ni other than oxides and halides in our tests, it told rightly whether a magnet has a net moment or is an antiferromagnet in 82 of 96, made strong magnets' net moments 14% too large on average, and gave moments to 13 of 22 that have no magnetic order. Its competing phases and elements may have used any of our builds. Put on one zero, their energies agreed within 0.13 meV per atom in nine of ten, but about one magnetic run in fifty ended in another state."}, "notes": ["The moments are spins alone, and a site's is that within a sphere whose radius is about 0.4 of its atom's shortest bond.", "A label such as Pd1 counts that element's sites, in the structure's order.", "The values with spin–orbit coupling rest on a further run, with no atom moved and the spins started along c. All the others leave it out.", "Moments that are too large can reverse the polarisation's sign, as they do in iron.", "r²SCAN puts the magnetic metals Cr, Fe and Co too low in energy beside many of their compounds, so one that has been made can seem unstable, most of all where that element is among its competing phases.", "In our tests r²SCAN made most magnetic metals' net moments too large, a few by over half. A weak moment can be several times too large, and even a large one may not be real."], "caution": "Some of these results are doubtful; see the notes after them.", "structure": {"cell": {"a": 9.057, "b": 5.536, "c": 9.573}, "sites": [["Fe", "2a", 0, 0, 0], ["Pd", "2b", 0.5, 0, 0.1665], ["Pd", "2b", 0.5, 0, 0.6667], ["Pd", "4c", 0.2447, 0, 0.8352], ["Pd", "4c", 0.2526, 0, 0.3327], ["Pd", "4d", 0, 0.2487, 0.2496], ["Pd", "4e", 0.5, 0.2491, 0.9168], ["Pd", "8f", 0.2464, 0.2462, 0.0827], ["Au", "2a", 0, 0, 0.4987]], "relaxed_in": "r²SCAN", "starting_structure": "a calculated one from the Alexandria database"}, "values": {"magnetic_order": "ferromagnetic", "kind_of_order_is_decided_in_this_method": true, "net_moment_μB_per_formula_unit": 8.33, "magnetisation_T": 0.4, "site_moments_μB": {"Fe": 3.61, "Pd1": 0.39, "Pd2": 0.3, "Pd3": 0.37, "Pd4": 0.33, "Pd5": 0.34, "Pd6": 0.42, "Pd7": 0.35, "Au": 0.07}, "spin_polarisation_at_fermi_level_percent": -74, "with_spin_orbit": {"sizes_of_spin_moments_μB": {"Fe": 3.6, "Pd": {"from": 0.26, "to": 0.38}}, "net_spin_moment_μB_per_formula_unit": 7.89}, "without_it_on_the_same_k_points": {"sizes_of_spin_moments_μB": {"Fe": 3.61, "Pd": {"from": 0.28, "to": 0.4}}, "net_spin_moment_μB_per_formula_unit": 8.08}, "list_of_orders": [{"order": "parallel spins", "energy_meV_per_magnetic_atom": 0}, {"order": "spins opposed in none of the Fe–Fe pairs at 5.53 Å and half at 9.06 Å", "energy_meV_per_magnetic_atom": 62}, {"order": "spins opposed in 2/3 of the Fe–Fe pairs at 5.53 Å and all at 9.06 Å", "energy_meV_per_magnetic_atom": 111}, {"order": "spins opposed in none of the Fe–Fe pairs at 5.53 Å and all at 9.06 Å", "energy_meV_per_magnetic_atom": 125}]}, "ground_state": {"method": "r²SCAN", "program": "dft", "energy_above_hull_meV_per_atom": 35}, "notes_on_the_results": {"notes": ["By their coarse meshes of k-points, the list's energies can be several meV off.", "The polarisation is averaged over about 0.1 eV, and is negative since it favours the minority spin.", "This is the lowest state found from nine collinear starts. The list's distances and energies, per Fe, are from rougher runs with fewer k-points, on the structure relaxed from parallel spins. With the two compared states relaxed and with the full k-points, the best other state of short period (spins opposed in 2/3 of the pairs at 5.53 Å and all at 9.06 Å) lies 115 meV per Fe higher. An order that turns over less often, as with two layers up and two down, or unevenly, as with one spin in four, lies closer to parallel spins, at +62 meV per Fe in the rougher runs, but isn't counted as the best other state. The list leaves out further states, from +154 up."]}}